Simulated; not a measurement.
{"formula": "SmCu2Si2", "space_group": "I4/mmm", "property": "orbital make-up of the electronic states", "method": {"name": "r²SCAN, with Löwdin's projections of the states", "program": "our DFT code", "known_error": "In our tests on 61 crystals, our DFT code and VASP agreed within 0.05 eV on a centre and 1 point on a share nine times in ten, but another choice of orbitals often changes a share by 10 to 60% of itself, and typically moves a centre by 0.1 eV, or by 0.3 for an early metal's d and 0.7 for a metal's p."}, "notes": ["Our DFT code projects the states on free atoms' orbitals, made orthogonal by Löwdin's method, and our own script averages over energy, so counts and shares are approximate.", "A shell's centre is the mean energy of the middle 80% of its filled states, over all its element's atoms, and its marks are the means around their 10% and 90% points. Its count includes its share of the bonds, so a formally empty shell has one too.", "Energies are from the Fermi level, and states are counted down to −12 eV, or −17 for Sm 5d and Si 3p. A shell may have gaps between its marks, so its centre is a mean and needn't be a level. Weight in a distant band can pull a mark far out, and the centre too.", "Densities of states are of both spins, and are converged to about 5%, except beside narrow peaks and in dips. Those at the Fermi level are averaged over about 0.1 eV, so beside a steep edge they take in its tail.", "The rest of the states lies in shells that aren't named, such as most elements' outer s, or in no orbital, as between the atoms. Most metals' empty p shells aren't projected on, so their neighbours' counts and shares take in part of that weight.", "The d shell of Sm is wide enough to take in part of the neighbours' states, so its weight in the filled states and at the Fermi level can be too high.", "The remaining notes are on the crystal's structure and ground state.", "Sm is calculated as trivalent, with its 4f electrons held in the core, so their moment and levels are left out. Its PAW file is pslibrary's, regenerated with an added f projector that was set by agreement with VASP."], "values": {"filled_shells": {"Sm 5d": {"electrons_per_atom": 2.4, "centre_eV": -2.89, "lower_mark_eV": -8.1, "upper_mark_eV": -0.6}, "Cu 3d": {"electrons_per_atom": 9.7, "centre_eV": -3.8, "lower_mark_eV": -4.8, "upper_mark_eV": -2.5}, "Si 3p": {"electrons_per_atom": 3.2, "centre_eV": -3.53, "lower_mark_eV": -6.6, "upper_mark_eV": -1.0}}, "states_at_the_fermi_level_per_eV_per_atom": 0.24, "mean_states_per_eV_per_atom_in_ranges_from_the_fermi_level": {"−1.5 to 0 eV": 0.38, "−0.3 to 0 eV": 0.25, "0 to 0.3 eV": 0.21, "0 to 1.5 eV": 0.21}, "shares_at_the_fermi_level_percent": {"Si 3p": 40, "Sm 5d": 33, "Cu 3d": 14, "the rest": 13}, "states_at_the_fermi_level_per_eV_per_atom_of_its_element": {"Sm 5d": 0.39, "Cu 3d": 0.085, "Si 3p": 0.23}}, "structure": {"cell": {"a": 4.022, "c": 9.894}, "sites": [["Sm", "2a", 0, 0, 0], ["Cu", "4d", 0, 0.5, 0.25], ["Si", "4e", 0, 0, 0.3796]], "relaxed_in": "r²SCAN", "starting_structure": "a calculated one from the Materials Project"}, "ground_state": {"method": "r²SCAN", "program": "our DFT code", "energy_above_hull_meV_per_atom": 0, "magnetic_order_without_4f_moments": "none"}, "notes_on_the_results": {"notes": ["Within 1.5 eV of the Fermi level the density of states, per eV and atom and averaged over about 0.1 eV, is highest (0.72) at the lower end of that range. Within 1.5 eV of the Fermi level it is lowest (0.15) at +0.45 eV."]}, "run_times": {"this_property": ["Our DFT code, r²SCAN single point with density of states (5 atoms, 10×10×10 k-mesh, 18×18×18 k-mesh for the density of states): 34 s on 4 vCPUs (AMD EPYC)."]}}